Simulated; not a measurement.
{"formula": "La4Cu6MnS10", "space_group": "P-1", "property": "relaxed structure and ground state", "method": {"name": "vdW-DF3-opt2", "program": "VASP 6.6.1", "in_general": "The crystal is relaxed with density functional theory in VASP, a plane-wave PAW code, using vdW-DF3-opt2, a nonlocal van der Waals functional, with spin. DFT starts from a learned potential's guess (PET-MAD or PET-OMat) where that lies near the starting structure, and from the starting structure too where the guess goes far. A few collinear magnetic orders are tried wherever a moment survives, and the relaxation keeps the starting symmetry unless such an order lowers it. All this is at 0 K, for perfectly ordered crystals, without zero-point energy, spin–orbit coupling or a Hubbard U. VASP gives the energies, forces and stresses, and our own optimiser moves the atoms and the cell, with the stress corrected for the finite cutoff.", "caveats": ["This functional's exchange is a GGA's, which makes a magnetic insulator's gap far too narrow, or closes it. In our test rev-vdW-DF2 gave NiCl₂ 1.0 eV, where HSE06 gave 4.2."]}, "notes": ["This functional's exchange is a GGA's, which makes a magnetic insulator's gap far too narrow, or closes it. In our test rev-vdW-DF2 gave NiCl₂ 1.0 eV, where HSE06 gave 4.2."], "structure": {"cell": {"a": 6.511, "b": 7.289, "c": 8.785, "alpha": 83.35, "beta": 74.33, "gamma": 89.87}, "sites": [["La", "2i", 0.2249, 0.4269, 0.6747], ["La", "2i", 0.4413, 0.0888, 0.2537], ["Cu", "2i", 0.0538, 0.8346, 0.5476], ["Cu", "2i", 0.1728, 0.4062, 0.0744], ["Cu", "2i", 0.273, 0.7107, 0.1539], ["Mn", "1a", 0, 0, 0], ["S", "2i", 0.0216, 0.918, 0.2822], ["S", "2i", 0.1869, 0.4116, 0.3339], ["S", "2i", 0.1799, 0.693, 0.9157], ["S", "2i", 0.3702, 0.2014, 0.928], ["S", "2i", 0.4118, 0.7709, 0.498]], "relaxed_in": "vdW-DF3-opt2", "starting_structure": "a measured one from the Crystallography Open Database", "before_relaxation": {"space_group": "P-1", "cell": {"a": 6.608, "b": 7.325, "c": 8.784, "alpha": 83.46, "beta": 74.4, "gamma": 90}, "sites": [["La", "2i", 0.2226, 0.4264, 0.6741], ["La", "2i", 0.4391, 0.0902, 0.2543], ["Cu", "2i", 0.0617, 0.8378, 0.5549], ["Cu", "2i", 0.1653, 0.4006, 0.0739], ["Cu", "2i", 0.2822, 0.6996, 0.1607], ["Mn", "1a", 0, 0, 0], ["S", "2i", 0.028, 0.9134, 0.2838], ["S", "2i", 0.182, 0.4085, 0.3344], ["S", "2i", 0.1878, 0.6903, 0.9166], ["S", "2i", 0.3669, 0.199, 0.9267], ["S", "2i", 0.4161, 0.7692, 0.4976]]}}, "values": {"volume_Å3_per_atom": 18.98, "density_g_per_cm3": 5.47, "formation_energy_eV_per_atom": -1.281, "band_gap_eV": 0.92, "least_direct_gap_eV": 1.25, "magnetic_order": "ferromagnetic", "net_spin_moment_μB_per_formula_unit": 5.0, "largest_atomic_spin_moment_μB": 4.12}, "measured": ["Measured at an unlisted temperature: a = 6.608 Å, b = 7.325 Å, c = 8.784 Å, α = 83.46°, β = 74.40° and γ = 90.00° (Ijjaali et al., Journal of Solid State Chemistry 172, 127, 2003; COD 1531571). The relaxed volume is 2.0% smaller. In the measured cell, the relaxed fractional coordinates put every atom within 0.13 Å of its measured place."], "notes_on_the_results": {"notes": ["Relaxed La₄Cu₆MnS₁₀: space group P-1, 21 atoms in the primitive cell, 18.98 Å³ per atom, 5.47 g/cm³", "Neighbours: La1 has 7 S at 2.88 to 3.08 Å and 4 Cu at 3.25 to 3.42 Å [1 more S at 3.85 Å]. La2 has 7 S at 2.87 to 3.04 Å and 4 Cu at 3.26 to 3.44 Å. Cu1 has 4 S at 2.31 to 2.44 Å, 1 Cu at 2.62 Å and 3 La (1 at 3.31, 1 at 3.35 and 1 at 3.44 Å) [CuS₄ tetrahedron, angles 101 to 117°]. Cu2 has 4 S at 2.25 to 2.39 Å, 1 Cu at 2.54 Å, 3 La (1 at 3.25, 1 at 3.39 and 1 at 3.42 Å) and 1 Mn at 3.36 Å [CuS₄ tetrahedron, angles 98 to 119°; 1 more Cu at 3.13 Å]. Cu3 has 4 S at 2.31 to 2.51 Å, 1 Cu at 2.54 Å, 1 Mn at 3.17 Å and 2 La at 3.26 and 3.29 Å [CuS₄ tetrahedron, angles 103 to 119°]. Mn has 6 S (2 at 2.52, 2 at 2.61 and 2 at 2.71 Å) [MnS₆ octahedron, angles 85 to 95°]. S1 has 3 Cu (1 at 2.37, 1 at 2.41 and 1 at 2.44 Å), 1 Mn at 2.52 Å and 2 La at 2.92 and 2.94 Å. S2 has 3 Cu (1 at 2.31, 1 at 2.34 and 1 at 2.51 Å) and 3 La (1 at 2.92, 1 at 2.94 and 1 at 3.08 Å). S3 has 3 Cu (1 at 2.35, 1 at 2.37 and 1 at 2.39 Å), 1 Mn at 2.61 Å and 2 La at 2.88 and 2.99 Å. S4 has 2 Cu at 2.25 and 2.31 Å (112° apart), 1 Mn at 2.71 Å and 3 La (1 at 2.87, 1 at 2.97 and 1 at 3.04 Å). S5 has 1 Cu at 2.31 Å and 4 La at 2.88 to 2.94 Å. The shortest La–Mn distance is 3.82 Å.", "Formation energy: −1.281 eV per atom, from double hcp La (space group P6_3/mmc), fcc Cu (space group Fm-3m), antiferromagnetic fcc Mn (space group Fm-3m, not its usual form) and orthorhombic S₈ (space group Fddd).", "Magnetism: undecided, since the lowest states are too close to rank with confidence. One has opposed spins and no net moment, and the results here are for another, which is ferromagnetic, with a net moment of 5.00 μB per formula unit (μ₀M = 0.146 T). The moments within atomic spheres, whose radii are about 0.4 of each atom's shortest bond and so grow with it, are Mn 4.12, S1 0.03, S3 0.03 μB.", "No state is clearly lower than this one, of those found from eight collinear starts. On the structure relaxed from parallel spins, rougher runs with fewer k-points give the states these energies in meV per Mn, by the share of Mn–Mn pairs that are opposed: all at 6.51 Å, all at 7.29 Å and all at 8.78 Å, −9.2; none at 6.51 Å, all at 7.29 Å and all at 8.78 Å, −7.8; all at 6.51 Å, none at 7.29 Å and all at 8.78 Å, −7.2; none at 6.51 Å, none at 7.29 Å and all at 8.78 Å, −7.2; parallel, 0. With the full k-points, and relaxed only where that promised a gain, the best other state lies 9.8 meV per Mn lower. That is within these runs' error, and here parallel spins are shown. The gap depends on the order: in vdW-DF3-opt2 and on the same k-points, the other state, with opposed spins and no net moment, has a gap that is 0.33 eV wider. The list leaves out further states, from −6.4 up.", "Band gap (vdW-DF3-opt2): 0.92 eV, from the top of the valence bands at the zone-boundary point k = (0, 0, 0.5) in the majority spin to the bottom of the conduction bands at the zone-boundary point k = (0.5, 0, 0.5) in the other. The least direct gap within one spin is 1.25 eV, at Γ. Here k is in the reciprocal axes of the conventional cell."]}, "run_times": {"this_calculation": ["The learned potential PET-OMat, first guess at the structure, which DFT may not use (21 atoms): 13 s on 4 vCPUs (AMD EPYC).", "VASP, vdW-DF3-opt2 single point, 17 runs (spin-polarised): from 3.5 min (21 atoms, 32 k-points, light settings) to 44 min (42 atoms, 24 k-points) on 32 vCPUs, summing to 3.4 h.", "The learned potential PET-OMat, finite-difference Hessian to precondition DFT's relaxation, 2 runs (21 atoms): 11 to 14 s each on 4 vCPUs (Intel Xeon).", "VASP, vdW-DF3-opt2 relaxation, 2 runs (21 atoms, spin-polarised): 13 min (30 k-points, 3 steps) and 25 min (18 k-points, 5 steps) on 32 vCPUs (AMD EPYC).", "VASP, vdW-DF3-opt2 single point with band energies (21 atoms, 48 k-points, bands at 259 k-points, spin-polarised): 45 min on 32 vCPUs (AMD EPYC).", "Together these used 154 vCPU-hours."]}}